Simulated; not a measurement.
{"film": "amorphous In–Ga–Zn oxide (In:Ga:Zn = 4:2:3)", "defect": "one H in an oxygen vacancy", "method": "Plane-wave PAW DFT in VASP 6.6.1, with the potentials In_d, Ga_d_GW, Zn, O and H, at 450 eV, in a periodic amorphous cell of about 72 metal atoms, made self-consistent at the one k-point (¼, ¼, ¼). Each run begins with a rough one in PBEsol, which in a charged cell gives a BRMIX warning, as it starts from neutral atoms. Every run is a single point at a structure that r²SCAN relaxed in our DFT code, in a cell that a learned potential had quenched. A defect's structure is a minimum from a search about one site. It needn't be the lowest there, nor its charge the stable one. The cell has one defect for about 100 O, and a uniform background cancels any charge. Its O are matched to the perfect film's by the least movement, which also names any vacant site, and a distance from the defect is from the nearest of that site and its H. r²SCAN and LAK are meta-GGAs, and HSE06 is a screened hybrid. A quadrupole coupling, as NMR sees it, is C_Q = eQV_zz/h, where V_zz is the largest principal value in size of the electric field gradient at the nucleus, with the atoms at rest and no spin. η is that tensor's asymmetry, from 0 to 1, and near 1 the sign of C_Q means little. Q is 2.85783 for ²H, −25.58 for ¹⁷O, 772 for ¹¹⁵In, 107 for ⁷¹Ga and 122 for ⁶⁷Zn, in mb (Pyykkö, Mol. Phys. 116, 1328, 2018), the last good to 8%. The cores are frozen, so their polarisation is left out. The atoms described are any H, any hydroxyl's O, the nearest metal to any H on metal and, where electrons are trapped, the nearby metal or pair of metals whose spheres gain most s electrons in r²SCAN. Beside an H, those must also match the metals that hold the electrons in our DFT code. If that leaves no O or no metal, the most changed one is added, which is that within 4 Å whose 1s level the defect moves most, up or down. In, Ga and Zn count as bonded to O within 2.65, 2.35 and 2.5 Å, and to H within 2.45, 2.2 and 2.25, and H to O within 1.3.", "film's_making": "The film is modelled by 6 cubic, periodic and stoichiometric cells of 168 atoms, with no surface and no hydrogen of their own. A learned potential cooled each from a melt, at 10 K/ps from 1,900 to 700 K, at no pressure. 2 more of this film's cells were dropped for beginning to crystallise. r²SCAN relaxed the cells to zero pressure, though a cube keeps a shear stress of about 1 GPa, and aged them: it put a vacancy (neutral, and +2) or a proton at each O, or a hydride beside each metal atom, relaxed, undid that and relaxed again, and kept any form that was over 0.04 eV lower with no O–O or metal–metal bond. A wider search can still find lower ones. A sputtered or ALD film isn't made so, and its structure may differ.", "known_errors": "Against PySCF's r²SCAN with all electrons in 11 small molecules, the gradients at In, Ga and Zn were on average 10 to 12% too small with the usual potentials, and 2 to 4% with semicore ones, which free the next s and p shells. With either they were about 4% too small at O, and 3% too large at H. In four cells of amorphous InGaZnO₄, semicore potentials raised In's by 10%, Ga's by 9% and Zn's by 4%. No value here is corrected for that. In five defects' cells with the usual potentials, a cutoff of 600 eV or four k-points moved an element's in r²SCAN by under 1% on average. No larger cell was tried, and no second code has repeated a film.", "lab_check": "Against seven measured couplings of Zn, Ga and O in crystalline oxides and hydroxides, r²SCAN's median miss was 20%, which misses our bar of 15%, LAK's 20% and HSE06's 18%. r²SCAN's were 20 to 26% too small at three Ga, 43% at the one Zn, and up to 17% too large at three O. With semicore potentials, which we tried afterwards, its median miss was 18%. We found none at In or H, or in a film.", "series": "Quadrupole couplings: single H atoms in oxygen vacancies in amorphous In–Ga–Zn oxide (In:Ga:Zn = 4:2:3)", "cell": {"name": "cell 6, site 136", "atoms_with_no_defect": "In32 Ga16 Zn24 O96", "side_Å": 13.03, "film's_density_g/cm³": 6.04}, "charge": "−1", "hydrogen_is": "H on metal", "metals_about_the_vacant_site_in_the_perfect_film": "InGaZn", "atoms_within_4_Å_of_the_defect_or_described_below,_by_their_numbers_in_this_cell,_xyz_in_Å": "the vacant site: 0.46 -0.13 1.46; H 167: 0.00 0.00 0.00; Ga 44: -0.91 0.20 1.60; Zn 71: 0.85 -1.38 -0.28; In 0: 1.51 0.33 2.81; O 106: 1.82 1.64 -0.52; O 94: 0.33 -1.24 -2.19; O 115: -2.12 -1.05 0.92; O 142: -1.50 1.91 0.95; In 13: 0.82 1.04 -2.30; O 113: 0.22 -2.88 0.81; In 31: 0.30 2.85 0.32; O 109: 2.52 -1.70 2.92; O 112: -0.61 2.50 -1.62; Zn 50: -1.50 -0.83 -2.56; O 140: 3.24 1.22 2.00; O 91: -2.12 0.52 3.18; O 79: 2.80 -1.54 -0.34; Zn 60: 1.26 -3.12 2.57; O 120: -2.82 0.36 -1.71; O 162: 0.46 2.06 4.19; In 19: -1.78 -2.94 1.67; In 22: -2.66 2.44 -1.15; In 28: 3.77 1.20 -0.07; O 138: 2.53 0.36 4.70; In 8: 4.00 -1.81 1.35; In 29: -3.86 -0.71 -0.24", "about_this_form": ["In r²SCAN this form's highest filled level lies over the conduction edge or within 0.3 eV of it, so in a larger cell the band may take its electrons.", "Its H is bonded as at charge +1, and metals nearby trap the two further electrons. Except in Ga-rich films with no In, such forms nearly always lie over their site's form at +1 in HSE06, even with the Fermi level at the conduction edge."], "nuclei": [{"nucleus": "²H of atom 167", "is": "an H on metal", "neighbours_(and_how_many_O_each_metal_has)": "Zn at 1.65 Å (3 O), Ga at 1.85 Å (3 O); nearest O at 2.50 and 2.54 Å", "C_Q_MHz": {"r²SCAN": 0.053, "LAK": 0.054, "HSE06": 0.055}, "η": {"r²SCAN": 0.56, "LAK": 0.57, "HSE06": 0.57}}, {"nucleus": "¹⁷O of atom 91", "is": "the most changed O within 4 Å", "neighbours_(and_how_many_O_each_metal_has)": "Zn at 1.96 Å (4 O), Ga at 2.02 Å (3 O), Zn at 2.06 Å (4 O), In at 2.09 Å (6 O)", "from_the_defect_Å": 3.17, "in_the_perfect_film": "Ga at 1.86 Å (4 O), Zn at 1.99 Å (4 O), In at 2.12 Å (6 O), Zn at 2.13 Å (4 O)", "moved_from_there_Å": 0.08, "in_the_perfect_film_in_r²SCAN": {"C_Q_MHz": 2.51, "η": 0.96}, "C_Q_MHz": {"r²SCAN": 1.94, "LAK": 1.77, "HSE06": 2.07}, "η": {"r²SCAN": 0.73, "LAK": 0.73, "HSE06": 0.79}}, {"nucleus": "⁶⁷Zn of atom 71", "is": "the nearest metal to an H on metal", "neighbours": "O at 1.96, 1.96 and 1.98 Å; H at 1.65 Å; nearest metal Ga at 3.03 Å", "from_the_defect_Å": 1.65, "in_the_perfect_film": "O at 1.95, 1.96, 1.97 and 2.01 Å; nearest metal Zn at 3.16 Å", "moved_from_there_Å": 0.22, "in_the_perfect_film_in_r²SCAN": {"C_Q_MHz": 10.7, "η": 0.81}, "C_Q_MHz": {"r²SCAN": 17.0, "LAK": 17.3, "HSE06": 17.1}, "η": {"r²SCAN": 0.53, "LAK": 0.54, "HSE06": 0.55}}, {"nucleus": "¹¹⁵In of atom 0", "is": "a metal with a share of the trapped electrons", "neighbours": "O at 2.11, 2.15, 2.27 and 2.45 Å; nearest metal Ga at 2.71 Å", "from_the_defect_Å": 1.77, "in_the_perfect_film": "O at 2.04, 2.06, 2.15, 2.17 and 2.17 Å; nearest metal Ga at 2.87 Å", "moved_from_there_Å": 0.37, "s_electrons_gained_in_r²SCAN": 0.15, "in_the_perfect_film_in_r²SCAN": {"C_Q_MHz": -122, "η": 0.37}, "C_Q_MHz": {"r²SCAN": -389, "LAK": -401, "HSE06": -416}, "η": {"r²SCAN": 0.2, "LAK": 0.2, "HSE06": 0.21}}], "other_atoms_within_4_Å": {"columns": "the atom (and its neighbours), its distance from the defect in Å, C_Q in MHz in the perfect film in r²SCAN, the same here in r²SCAN, LAK and HSE06, and η here in r²SCAN", "rows": ["Ga 44 (3 O and 1 H, was 4 O) 1.42 15.1 -13.2 -14.6 -13.8 0.27", "O 106 (In3) 2.50 6.24 6.29 5.89 6.58 0.56", "O 94 (In2Zn2) 2.54 2.27 2.54 2.39 2.67 0.33", "O 115 (In2Ga) 2.54 4.62 5.92 5.59 6.13 0.17", "O 142 (In2GaZn) 2.61 1.63 2.26 2.12 2.39 0.82", "In 13 (6 O) 2.65 -111 -134 -133 -142 0.71", "O 113 (InZn3) 2.84 -1.74 -1.46 -1.44 -1.48 0.78", "In 31 (5 O) 2.88 -126 -113 -110 -121 0.78", "O 109 (In3Zn) 2.97 1.04 1.51 1.48 1.57 0.12", "O 112 (In4) 3.04 -2.70 -2.74 -2.59 -2.84 0.14", "Zn 50 (4 O) 3.08 30.4 28.7 29.3 29.4 0.93", "O 140 (In2Zn) 3.14 4.67 4.82 4.44 5.05 0.63", "O 79 (InGaZn) 3.22 3.45 3.30 3.06 3.51 0.04", "Zn 60 (4 O) 3.29 -21.0 -21.9 -22.2 -22.8 0.72", "O 120 (In2Zn2) 3.32 1.70 2.22 2.06 2.36 0.28", "O 162 (In2Ga2, was In2Ga) 3.50 4.15 2.77 2.72 2.84 0.55", "In 19 (5 O) 3.60 168 202 199 213 0.57", "In 22 (6 O) 3.79 216 230 228 244 0.51", "In 28 (5 O) 3.88 206 213 211 226 0.97", "O 138 (In2Ga) 3.88 -3.62 -3.95 -3.64 -4.16 0.94", "In 8 (5 O) 3.92 259 -187 -185 -200 0.69", "In 29 (5 O) 3.93 -218 -246 -243 -261 0.50"]}, "run_times": ["r²SCAN ground state, with core levels and field gradients, in VASP, 2 runs (168 atoms): 496 to 640 s each on 16 vCPUs (AMD EPYC, Intel Xeon).", "LAK ground state, with core levels and field gradients, in VASP (168 atoms): 762 s on 16 vCPUs (Intel Xeon).", "HSE06 ground state, with core levels and field gradients, in VASP (168 atoms): 4,229 s on 16 vCPUs (AMD EPYC)."]}